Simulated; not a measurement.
{"formula": "NiCuIn3", "space_group": "Imma", "property": "optical response and colour of a metal", "method": {"name": "r²SCAN", "program": "dft", "known_error": "In our tests on 21 metals, its reflectance near 633 nm missed the measured one by 4 percentage points in the median, but by 19 to 28 in copper, TiN and AuAl₂, and in an earlier test by 38 in VN."}, "notes": ["The spectrum is that of independent particles, without local fields or spin–orbit coupling. The free electrons' damping isn't calculated, but taken as 0.1 eV. The transitions between bands are smeared by 0.1 eV, and their lifetimes, which would smooth peaks and dips, are left out.", "A reflectance is a flat surface's at normal incidence, and the colour is that of its mirror reflection in daylight. They and ε are means over polarisations. The film is free-standing and has that mean ε, and the sunlight is AM1.5G. The sphere is far smaller than the wavelength, and a value for a range is a mean over photon energy.", "r²SCAN puts the filled d bands of Cu too high, so any transitions from them begin too low, in a true metal by some tenths of an eV.", "The lowest plasmon is taken as the first energy at which ε₁ rises through zero with an ε₂ under 2, or under 5 if that zero is sharp. The strongest peak of energy loss can lie far higher. Over 8 eV ε₁ often grazes zero, so the plasmon can be many eV wide, and another zero could have counted. Its energy hasn't been tested against measurement."], "values": {"unscreened_plasma_energy_of_free_electrons_eV": 5.0, "least_unscreened_plasma_energy_over_polarisations_eV": 3.84, "polarisation_of_plasmon_and_onset": "along a", "lowest_plasmon_eV": 12.31, "interband_onset_eV": null, "reflectance_percent": {"450 nm": 58, "550 nm": 58, "633 nm": 63, "650 nm": 64}, "permittivity_at_633_nm": {"ε1": -8.6, "ε2": 21}, "interband_ε2": {"0.5 eV": 78, "0.75 eV": 44, "1 eV": 37, "1.25 eV": 36, "1.5 eV": 30, "2 eV": 20, "3 eV": 17, "5 eV": 6.2}, "plasmonic_quality_−ε1/ε2_at_633_nm": 0.41, "colour_CIELAB": {"L*": 81, "a*": 2, "b*": 0, "C*": 3}, "sunlight_absorbed_by_an_opaque_piece_percent": 34, "daylight_through_a_10_nm_film_percent": 21, "width_of_hyperbolic_range_eV": 0.0, "absorption_of_a_small_sphere_in_water_um2_per_um3": {"400 to 700 nm": 14, "700 to 1350 nm": 4.2}, "mean_interband_ε2_from_800_to_2500_nm": 41}, "structure": {"cell": {"a": 4.402, "b": 12.704, "c": 13.139}, "sites": [["Ni", "4e", 0, 0.25, 0.0004], ["Ni", "4e", 0, 0.25, 0.3503], ["Cu", "8h", 0, 0.002, 0.6766], ["In", "8h", 0, 0.1213, 0.5052], ["In", "8h", 0, 0.1311, 0.1645], ["In", "8h", 0, 0.1332, 0.8365]], "relaxed_in": "r²SCAN", "starting_structure": "a calculated one from the Alexandria database"}, "ground_state": {"method": "r²SCAN", "program": "dft", "energy_above_hull_meV_per_atom": 60, "magnetic_order": "none"}, "notes_on_the_results": {"notes": ["The free electrons' plasma energy is 5.00 eV (6.0 along a, 4.9 along b and 3.8 along c). The plasmon is given for light polarised along a, where the crystal conducts best. With the transitions between bands, the lowest plasmon lies at 12.31 eV, where that polarisation's ε₁ rises through zero and ε₂, with the free electrons' part, is 0.56.", "For light polarised along a, the ε₂ of the transitions between bands is already over 1 at 0.3 eV, the lowest energy that is looked at, so no onset is given. A clear window, in which it stays under 1 just above the plasmon, is looked for only where the plasmon lies under 5 eV.", "At 633 nm, depending on the polarisation, it reflects 62% along a, 63% along b and 65% along c, a contrast of 2 points by the unrounded values.", "The absorption of a small sphere of it in water has no strong, clear peak between 0.5 and 5 eV, but rises to 79 μm² per μm³ by 5 eV. The sphere's plasmon needs ε₁ near −3.5 and a small ε₂.", "From 1.12 eV to 1.17 eV, ε₁ is negative for one polarisation and positive for another. But to count as hyperbolic it has to be larger in size than ε₂ in both, and no such range is 0.05 eV wide. Within that stretch it comes nearest at 1.16 eV, where ε is −18 + 30i along a, −17 + 31i along b and 0.17 + 49i along c."]}, "run_times": {"this_property": ["r²SCAN single point with independent-particle optics (20 atoms, 160 k-points, 80-point k-mesh for the optics, 281 bands, k·p interpolation between the k-points): 90 s on 16 vCPUs (Intel Xeon)."]}}